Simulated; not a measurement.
{"formula": "C7H7CuNO6", "space_group": "C2/c", "property": "refractive index and optical absorption", "method": {"name": "r²SCAN+rVV10 by independent particles, moved to HSE06's gap, without excitons, local fields, phonons or spin–orbit coupling", "program": "dft", "known_error": "We have no test on magnets, and in our tests on 54 other crystals with direct gaps over 1.2 eV, it missed the refractive index measured below the gap by 3% on average."}, "notes": ["The onsets share the error of HSE06's gap. In our tests on nine magnetic oxides of copper, HSE06's gap was always wider than the measured one, by 1.4 eV on average.", "The remaining notes are on the crystal's structure and ground state.", "r²SCAN binds monovalent Cu in oxides too weakly against divalent Cu and the metal, by about 0.1 eV for each Cu atom in our test against measurement. So it makes Cu₂O unstable against CuO and Cu, though the real one is stable.", "Without a U, the gap in r²SCAN+rVV10 of a compound with moments on an open d shell can be several times too narrow.", "r²SCAN+rVV10 can choose the wrong magnetic order, or give one to a crystal that really has none."], "caution": "Some of these results are doubtful; see the notes after them.", "structure": {"cell": {"a": 10.082, "b": 11.804, "c": 6.843, "beta": 105.83}, "sites": [["N", "4e", 0, 0.1606, 0.25], ["H", "4e", 0, 0.8343, 0.25], ["H", "8f", -0.0773, 0.4056, 0.8874], ["H", "8f", 0.1096, 0.2746, 0.6004], ["H", "8f", 0.1959, 0.1532, 0.2147], ["Cu", "4e", 0, 0.3376, 0.25], ["C", "4e", 0, 0.926, 0.25], ["C", "8f", 0.1108, 0.1028, 0.2336], ["C", "8f", 0.1167, 0.0148, 0.7389], ["C", "8f", 0.2438, 0.0778, 0.7297], ["O", "8f", 0.0406, 0.3342, 0.5428], ["O", "8f", 0.1444, 0.4761, 0.2484], ["O", "8f", 0.2345, 0.1825, 0.7005]], "relaxed_in": "r²SCAN+rVV10", "starting_structure": "a measured one from the Crystallography Open Database"}, "values": {"refractive_index_at_long_wavelengths": 1.7, "electronic_permittivity": 2.91, "refractive_index_at_589_nm": 1.73, "refractive_index_at_589_nm_by_polarisation": {"perpendicular to the ab plane": 1.53, "along a": 1.81, "along b": 1.83}, "birefringence_at_long_wavelengths": 0.288, "birefringence_at_589_nm": 0.305, "abbe_number": 41, "onset_of_direct_absorption_at_1_per_μm_eV": 4.31, "onset_above_band_gap_eV": 0.1, "onset_of_direct_absorption_at_10_per_μm_eV": 5.69, "direct_absorption_at_589_nm_per_μm": 0, "efficiency_of_an_ideal_solar_cell_0.5_μm_thick_by_direct_absorption_percent": 0.0}, "ground_state": {"method": "r²SCAN+rVV10", "program": "dft", "energy_above_hull_meV_per_atom": 157, "magnetic_order": "ferromagnetic", "kind_of_order_is_decided_in_this_method": false}, "notes_on_the_results": {"notes": ["Every transition is moved up by 2.63 eV, which makes the least direct gap 4.21 eV, as in HSE06. That is also its band gap.", "The transition across r²SCAN+rVV10's least direct gap, at Γ, is weak: its Kane energy 2|p|²/m is 0.03 eV, as a mean over polarisations. The first transition at that point whose mean Kane energy is 1 eV or more lies 2.63 eV higher.", "Some polarisation reaches 1 per μm at 4.23 eV, and at 4.39 eV all of them do, a spread of 0.16 eV. The first polarisation lies at 26° from a and the last nearly perpendicular to the ab plane, 68° apart.", "Up to 11 eV, the mean ε₂, smoothed, has 5 peaks, of which the lowest in energy and the most prominent are 0.36 at 4.5 eV, 4.9 at 7.3 eV, 3.2 at 8.2 eV and 2.0 at 9.2 eV.", "The shift exceeds the gap that it corrects, so the strength of the absorption near the edge is uncertain. Where that absorption is strong, the index is uncertain too, even at long wavelengths. In a magnet one shift for all transitions is crude, and those within an ion's own shell, which colour many such crystals, are missing. Local fields would lower the index and the absorption most for light polarised perpendicular to its layers. In our tests on four layered semiconductors, that index less the one within the layers was 0.2 to 0.6 too high, so a large birefringence may be half the real one, and a small one many times too small or of the wrong sign.", "The remaining notes are on the crystal's structure and ground state.", "Its volume ends 10% smaller than in the measured structure from which it began. The calculation leaves out thermal and zero-point expansion.", "The magnetic order is undecided, since the lowest states are too close to rank with confidence.", "The gap depends on the order: in r²SCAN+rVV10 and on the same k-points, another state, with opposed spins and no net moment, has a gap that is 0.14 eV wider."]}, "run_times": {"this_property": ["HSE06 single point with band energies (44 atoms, 3×3×3 k-mesh, bands at 5 k-points, spin-polarised): 89 s on 16 vCPUs (AMD EPYC).", "r²SCAN+rVV10 single point with independent-particle optics, 2 runs (44 atoms, 96 k-points, spin-polarised): 57 s (1 k-point for the optics, 56 empty bands) and 12 min (100 empty bands) on 16 vCPUs (AMD EPYC).", "Together these used 3.8 vCPU-hours."]}}